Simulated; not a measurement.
{"formula": "Lu4Ru7Ge6", "space_group": "Im-3m", "property": "orbital make-up of the electronic states", "method": {"name": "r²SCAN, with Löwdin's projections of the states", "program": "our DFT code", "known_error": "In our tests on 61 crystals, our DFT code and VASP agreed within 0.05 eV on a centre and 1 point on a share nine times in ten, but another choice of orbitals often changes a share by 10 to 60% of itself, and typically moves a centre by 0.1 eV, or by 0.3 for an early metal's d and 0.7 for a metal's p."}, "notes": ["Our DFT code projects the states on free atoms' orbitals, made orthogonal by Löwdin's method, and our own script averages over energy, so counts and shares are approximate.", "A shell's centre is the mean energy of the middle 80% of its filled states, over all its element's atoms, and its marks are the means around their 10% and 90% points. Its count includes its share of the bonds, so a formally empty shell has one too.", "Energies are from the Fermi level, and states are counted down to −12 eV, or −17 for Lu 5d, Ge 4s and Ge 4p. A shell may have gaps between its marks, so its centre is a mean and needn't be a level. Weight in a distant band can pull a mark far out, and the centre too.", "Densities of states are of both spins, and are converged to about 5%, except beside narrow peaks and in dips. Those at the Fermi level are averaged over about 0.1 eV, so beside a steep edge they take in its tail.", "The rest of the states lies in shells that aren't named, such as most elements' outer s, or in no orbital, as between the atoms. Most metals' empty p shells aren't projected on, so their neighbours' counts and shares take in part of that weight.", "The d shell of Lu is wide enough to take in part of the neighbours' states, so its weight in the filled states and at the Fermi level can be too high.", "r²SCAN puts Lu's filled 4f levels too high, so their centre is too shallow.", "These states are calculated without spin–orbit coupling, which would split Lu 4f."], "values": {"filled_shells": {"Lu 5d": {"electrons_per_atom": 2.2, "centre_eV": -2.96, "lower_mark_eV": -8.1, "upper_mark_eV": -0.6}, "Lu 4f": {"electrons_per_atom": 14.0, "centre_eV": -4.24, "lower_mark_eV": -4.3, "upper_mark_eV": -4.1}, "Ru 4d": {"electrons_per_atom": 7.4, "centre_eV": -2.11, "lower_mark_eV": -4.5, "upper_mark_eV": -0.4}, "Ge 4s": {"electrons_per_atom": 1.3, "centre_eV": -8.98, "lower_mark_eV": -10.3, "upper_mark_eV": -4.8}, "Ge 4p": {"electrons_per_atom": 2.8, "centre_eV": -3.17, "lower_mark_eV": -5.4, "upper_mark_eV": -0.7}}, "states_at_the_fermi_level_per_eV_per_atom": 0.67, "mean_states_per_eV_per_atom_in_ranges_from_the_fermi_level": {"−1.5 to 0 eV": 0.97, "−0.3 to 0 eV": 1.01, "0 to 0.3 eV": 0.47, "0 to 1.5 eV": 0.4}, "shares_at_the_fermi_level_percent": {"Ru 4d": 73, "Ge 4p": 13, "Lu 5d": 7, "Ge 4s": 1, "Lu 4f": 1, "the rest": 5}, "states_at_the_fermi_level_per_eV_per_atom_of_its_element": {"Lu 5d": 0.21, "Lu 4f": 0.016, "Ru 4d": 1.18, "Ge 4s": 0.019, "Ge 4p": 0.25}}, "structure": {"cell": {"a": 8.239}, "sites": [["Lu", "8c", 0.25, 0.25, 0.25], ["Ru", "2a", 0, 0, 0], ["Ru", "12d", 0.25, 0, 0.5], ["Ge", "12e", 0.3143, 0, 0]], "relaxed_in": "r²SCAN", "starting_structure": "a measured one from the Crystallography Open Database"}, "ground_state": {"method": "r²SCAN", "program": "our DFT code", "energy_above_hull_meV_per_atom": 3, "magnetic_order": "none"}, "notes_on_the_results": {"notes": ["Within 1.5 eV of the Fermi level the density of states, per eV and atom and averaged over about 0.1 eV, is highest (1.90) at the lower end of that range. Within 1.5 eV of the Fermi level it is lowest (0.12) at the upper end of that range."]}, "run_times": {"this_property": ["Our DFT code, r²SCAN single point with density of states (17 atoms, 6×6×6 k-mesh, 11×11×11 k-mesh for the density of states): 26 s on 16 vCPUs (AMD EPYC)."]}}